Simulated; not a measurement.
{"formula": "Cs3AcSb2Te6", "space_group": "C2/m", "property": "electric field gradients and quadrupole couplings", "method": {"name": "r²SCAN+rVV10", "program": "dft", "known_error": "In our tests on 74 crystals, 83 quadrupole couplings of various elements lay typically 10% from the measured ones, and within 25% four times in five, though small ones can be far off."}, "notes": ["The gradients are for atoms at rest. Vzz is the tensor's principal value of largest size. A coupling is the size of eQVzz/h, for the isotope's tabulated quadrupole moment Q (Stone, IAEA, INDC(NDS)-0833, 2021). A site's number counts its element's sites in the structure's order.", "Spin–orbit coupling is left out, which can move the gradients at and beside Sb and Te. In our tests it moved some heavy elements' by next to nothing, and Bi's in Bi₂Se₃ by over half.", "We haven't compared a gradient at Ac with measurement, so the known error doesn't cover it.", "The remaining notes are on the crystal's structure and ground state.", "The gap in r²SCAN+rVV10 is typically 20 to 30% too narrow, by our tests.", "With spin–orbit coupling a gap in r²SCAN+rVV10 is usually too narrow, so it needn't be nearer the real one than the gap without."], "structure": {"cell": {"a": 8.021, "b": 13.884, "c": 9.283, "beta": 106.8}, "sites": [["Cs", "2a", 0, 0, 0], ["Cs", "4g", 0, 0.3402, 0], ["Ac", "2d", 0, 0.5, 0.5], ["Sb", "4h", 0, 0.1672, 0.5], ["Te", "4i", 0.2104, 0, 0.6923], ["Te", "8j", 0.2425, 0.3233, 0.6957]], "relaxed_in": "r²SCAN+rVV10", "starting_structure": "a calculated one from the Alexandria database"}, "values": {"sites": {"Cs1": {"Vzz_1e21_V_per_m2": -10.6, "asymmetry": 0.1, "isotope": "133Cs", "quadrupole_coupling_size_MHz": 0.879, "highest_NQR_line_MHz": 0.188}, "Cs2": {"Vzz_1e21_V_per_m2": -9.78, "asymmetry": 0.04, "isotope": "133Cs", "quadrupole_coupling_size_MHz": 0.811, "highest_NQR_line_MHz": 0.174}, "Ac": {"Vzz_1e21_V_per_m2": 10.7, "asymmetry": 0.16}, "Sb": {"Vzz_1e21_V_per_m2": -1.78, "asymmetry": 0.01, "Vzz_axis": "at 55° to its shortest bond (to Te)", "isotope": "121Sb", "quadrupole_coupling_size_MHz": 23.4, "highest_NQR_line_MHz": 7.02}, "Te1": {"Vzz_1e21_V_per_m2": -27.0, "asymmetry": 0.34}, "Te2": {"Vzz_1e21_V_per_m2": -26.8, "asymmetry": 0.27}}}, "ground_state": {"method": "r²SCAN+rVV10", "program": "dft", "energy_above_hull_meV_per_atom": 31, "magnetic_order": "none"}, "notes_on_the_results": {"notes": ["By Löwdin's projections, Sb's p orbital along the axis of Vzz holds 0.87 electrons, and the two across it 0.85 each on average. These counts move charge from anions to cations, so they compare only between sites with like neighbours, and to about 0.03 electron. In our tests an imbalance of under 0.2 electron followed the gradient poorly."]}, "run_times": {"this_property": ["r²SCAN+rVV10 single point with electric field gradients (12 atoms, 100 k-points): 26 s on 16 vCPUs (Intel Xeon).", "r²SCAN+rVV10 single point (12 atoms, 100 k-points): 37 s on 16 vCPUs (Intel Xeon).", "Together these used 17 vCPU-minutes."]}}